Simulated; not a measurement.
{"formula": "Sr2MnGaO5", "space_group": "Ima2", "property": "relaxed structure and formation energy", "method": {"name": "r²SCAN+U (U = 1.7 eV on Mn)", "program": "dft", "known_error": "On oxides and halides with a U in our tests, it missed measured formation enthalpies by 0.03 eV per atom and volumes by 1% on average. Its competing phases and elements may have used any of our builds. Put on one zero, their energies agreed within 0.13 meV per atom in nine of ten, but about one magnetic run in fifty ended in another state."}, "notes": ["The hull is built from a list of measured and predicted phases of these elements, in the same method. Most of those were relaxed by a learned potential and then loosely by DFT, which in a few left the potential's cell as it was.", "The energies of the metals with a U, and of O₂, F₂ and Cl₂, each have a shift that is fitted to measured formation enthalpies.", "A label such as O1 counts that element's sites, in the structure's order.", "In our tests on oxides, the gap in r²SCAN with a U missed measured ones by 0.5 eV on average, and was about as often too wide as too narrow.", "r²SCAN+U can choose the wrong magnetic order, or give one to a crystal that really has none."], "caution": "Some of these results are doubtful; see the notes after them.", "structure": {"cell": {"a": 16.33, "b": 5.498, "c": 5.355}, "sites": [["Sr", "8c", 0.1122, 0.0134, 0], ["Mn", "4a", 0, 0, 0.5027], ["Ga", "4b", 0.25, 0.5695, 0.9601], ["O", "4b", 0.25, 0.6222, 0.6119], ["O", "8c", 0.0049, 0.7484, 0.7517], ["O", "8c", 0.1457, 0.0423, 0.5196]], "relaxed_in": "r²SCAN+U (U = 1.7 eV on Mn)", "before_relaxation": {"source": "a measured one from the Crystallography Open Database", "space_group": "Ima2", "cell": {"a": 16.124, "b": 5.563, "c": 5.403}, "sites": [["Sr", "8c", 0.1108, 0.0173, 0], ["Mn", "4a", 0, 0, 0.495], ["Ga", "4b", 0.25, 0.5701, 0.968], ["O", "4b", 0.25, 0.661, 0.623], ["O", "8c", 0.011, 0.742, 0.747], ["O", "8c", 0.1479, 0.0617, 0.509]]}}, "values": {"formation_energy_eV_per_atom": -2.654, "energy_above_hull_meV_per_atom": 0, "band_gap_eV": 1.49, "gap_is_direct": false, "least_direct_gap_eV": 1.63, "density_g_per_cm3": 5.25, "volume_Å3_per_atom": 13.35, "magnetic_order": "antiferromagnetic", "kind_of_order_is_decided_in_this_method": true, "net_moment_μB_per_formula_unit": 0.0, "dimensions_of_bonding": 3, "is_polar": true, "nearest_neighbours_Å": {"Ga–O": 1.84, "Mn–O": 1.92, "Sr–O": 2.45}, "neighbours": {"Sr": "9 O at 2.45 to 3.11 Å", "Mn": "6 O (4 at 1.92 and 2 at 2.39 Å) [MnO₆ octahedron, uneven bonds, angles 87 to 93°]", "Ga": "4 O (2 at 1.84, 1 at 1.88 and 1 at 1.89 Å) [GaO₄, with angles of 103, 107 and 136°]", "O1": "2 Ga at 1.88 and 1.89 Å (124° apart) and 2 Sr at 2.45 Å", "O2": "2 Mn at 1.92 Å (175° apart) and 4 Sr (2 at 2.64 and 2 at 2.67 Å)", "O3": "1 Ga at 1.84 Å, 1 Mn at 2.39 Å and 4 Sr at 2.51 to 3.11 Å"}, "shortest_distances_of_other_pairs_Å": {"Sr–Mn": 3.23, "Sr–Ga": 3.33, "Ga–Ga": 3.33, "Sr–Sr": 3.67, "Mn–Mn": 3.84}, "lowest_mixture_of_other_formulas": [{"formula": "Sr3Ga4O9", "space_group": "P-1", "share_of_atoms": 0.444, "formation_energy_eV_per_atom": -2.631, "structure_is_from": "the Materials Project"}, {"formula": "Sr2Mn2O5", "space_group": "Pbam", "share_of_atoms": 0.375, "formation_energy_eV_per_atom": -2.611, "structure_is_from": "the Materials Project"}, {"formula": "Sr4Mn2O7", "space_group": "P2_1/c", "share_of_atoms": 0.181, "formation_energy_eV_per_atom": -2.769, "structure_is_by_analogy": true}], "energy_above_that_mixture_meV_per_atom": -6}, "measured": ["Measured at an unlisted temperature: a = 16.124 Å, b = 5.563 Å and c = 5.403 Å (Abakumov et al., Journal of Solid State Chemistry 160, 353, 2001; COD 1525541). The relaxed volume is 0.8% smaller. In the measured cell, the relaxed fractional coordinates put every atom within 0.23 Å of its measured place.", "Measured: volume 13.39 Å³/atom (diffraction).", "Measured: volume 13.46 Å³/atom (diffraction)."], "notes_on_the_results": {"notes": ["DFT reaches this structure both by itself and after a learned potential has taken the relaxation's first steps. No distortion of lower symmetry was looked for, except any that an order of spins or orbitals brings, so the crystal may be unstable against one.", "Through its 9 O, Sr shares faces with 5 Sr and 4 Mn, edges with 2 Ga, and corners with 9 Sr and 2 Ga. Through its 6 O, Mn shares faces with 8 Sr, and corners with 4 Mn (Mn–O–Mn 175°) and 2 Ga. Through its 4 O, Ga shares edges with 4 Sr, and corners with 4 Sr, 2 Mn and 2 Ga (Ga–O–Ga 124°).", "The formation energy is relative to fcc Sr (ferromagnetic in r²SCAN, unlike the real metal; the moments lower that metal by about 8 meV per Sr atom), Mn's fitted energy, α-Ga and O₂'s fitted energy.", "Another structure of this formula, one from the Materials Project in space group Fmmm, lies 22 meV per atom above the crystal.", "The relaxed crystal is itself among the listed phases, and the Materials Project or the COD lists a sample in its space group.", "Against the structure on which the magnetic orders were first compared, the lowest one's relaxation strains the crystal by up to 2.2% and shifts atoms by up to 0.06 Å.", "Occupations of the d shells' natural orbitals, out of 1 for each spin, with U = 1.7 eV on Mn: Mn, majority 1.00, 0.99 × 2, 0.98, 0.43 and minority 0.25, 0.13, 0.12, 0.09 × 2.", "The electrons with a U may settle in several states, and this is the lowest that a search found in this cell.", "The band gap is indirect, from the zone-boundary point k = (0.5, 0.5, 0) to Γ. The least direct gap lies at Γ. Here k is in the reciprocal axes of the conventional cell."]}, "run_times": {"relaxation_and_ground_state": ["r²SCAN+U single point, 6 runs (18 atoms, spin-polarised): from 17 s (24 k-points, light settings) to 29 s (36 k-points) on 4 vCPUs, summing to 2.4 min.", "r²SCAN+U single point, 13 runs (spin-polarised): from 12 s (18 atoms, 144 k-points, light settings) to 49 s (36 atoms, 72 k-points, light settings) on 16 vCPUs, summing to 6.3 min.", "r²SCAN+U search for the lowest filling of the orbitals, 3 runs (18 atoms, 9 k-points, spin-polarised, light settings): 13 to 18 s each on 4 vCPUs, summing to 46 s.", "r²SCAN+U relaxation, 3 runs (18 atoms, spin-polarised, 6 steps): from 20 s (36 k-points) to 37 s (147 k-points) on 16 vCPUs (AMD EPYC), summing to 81 s.", "r²SCAN+U single point with band energies, 2 runs (18 atoms, 147 k-points, spin-polarised): 32 s (bands at 35 k-points) and 38 s (bands at 90 k-points) on 16 vCPUs (AMD EPYC).", "Together these used 2.6 vCPU-hours."]}}